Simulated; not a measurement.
{"formula": "K2Sc2P2O", "space_group": "I4/mmm", "property": "orbital make-up of the electronic states", "method": {"name": "r²SCAN, with Löwdin's projections of the states", "program": "our DFT code", "known_error": "In our tests on 61 crystals, our DFT code and VASP agreed within 0.05 eV on a centre and 1 point on a share nine times in ten, but another choice of orbitals often changes a share by 10 to 60% of itself, and typically moves a centre by 0.1 eV, or by 0.3 for an early metal's d and 0.7 for a metal's p."}, "notes": ["Our DFT code projects the states on free atoms' orbitals, made orthogonal by Löwdin's method, and our own script averages over energy, so counts and shares are approximate.", "A shell's centre is the mean energy of the middle 80% of its filled states, over all its element's atoms, and its marks are the means around their 10% and 90% points. Its count includes its share of the bonds, so a formally empty shell has one too.", "What a shell has below the lowest energy that is counted, as in the 2s bands of N, O and F, is left out, so its count can be short.", "Energies are from the valence-band top, and states are counted down to −12 eV, or −17 for K 3p. A shell may have gaps between its marks, so its centre is a mean and needn't be a level. Weight in a distant band can pull a mark far out, and the centre too.", "The shares of the highest filled and the lowest empty state are means over any states that are degenerate with them. Those within 0.3 eV can differ, since a flatter band nearby can outweigh that state.", "The rest of the states lies in shells that aren't named, such as most elements' outer s, or in no orbital, as between the atoms. Most metals' empty p shells aren't projected on, so their neighbours' counts and shares take in part of that weight.", "The d shell of Sc is wide enough to take in part of the neighbours' states, so its weight in the filled states can be too high."], "caution": "The crystal's structure or ground state is in some doubt; see the notes after the results.", "values": {"filled_shells": {"K 3p": {"electrons_per_atom": 6.0, "centre_eV": -14.42, "lower_mark_eV": -14.6, "upper_mark_eV": -14.3}, "Sc 3d": {"electrons_per_atom": 1.6, "centre_eV": -2.91, "lower_mark_eV": -7.2, "upper_mark_eV": -1.1}, "P 3p": {"electrons_per_atom": 4.4, "centre_eV": -1.61, "lower_mark_eV": -2.7, "upper_mark_eV": -0.5}, "O 2p": {"electrons_per_atom": 5.0, "centre_eV": -4.9, "lower_mark_eV": -5.8, "upper_mark_eV": -3.9}}, "shares_within_0.3_eV_of_the_valence_band_top_percent": {"P 3p": 86, "O 2p": 3, "Sc 3d": 2, "the rest": 9}, "shares_within_0.3_eV_of_the_conduction_band_bottom_percent": {"Sc 3d": 86, "P 3p": 11, "O 2p": 2, "the rest": 2}, "shares_of_the_highest_filled_state_percent": {"P 3p": 91, "O 2p": 3, "Sc 3d": 1, "the rest": 5}, "shares_of_the_lowest_empty_state_percent": {"Sc 3d": 99, "the rest": 1}}, "structure": {"cell": {"a": 4.309, "c": 16.529}, "sites": [["K", "4e", 0, 0, 0.1803], ["Sc", "4c", 0, 0.5, 0], ["P", "4e", 0, 0, 0.3957], ["O", "2a", 0, 0, 0]], "relaxed_in": "r²SCAN", "starting_structure": "a calculated one from the Alexandria database"}, "ground_state": {"method": "r²SCAN", "program": "our DFT code", "energy_above_hull_meV_per_atom": 6, "magnetic_order": "none"}, "notes_on_the_results": {"notes": ["The highest energy at which K 3p holds most of the states is −14.27 eV, and the next band begins 4.25 eV above that.", "The remaining notes are on the crystal's structure and ground state.", "In r²SCAN, a gap as narrow as this crystal's is often half the real one, or less."]}, "run_times": {"this_property": ["Our DFT code, r²SCAN single point with density of states (7 atoms, 7×7×7 k-mesh, 13×13×13 k-mesh for the density of states): 10 s on 16 vCPUs (Intel Xeon)."]}}